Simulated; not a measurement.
{"formula": "YTa2Fe2", "space_group": "I4/mmm", "property": "relaxed structure and formation energy", "method": {"name": "r²SCAN", "program": "dft", "known_error": "On magnetic metals in our tests, it missed measured formation enthalpies by 0.08 eV per atom and volumes by 2% on average. Its competing phases and elements may have used any of our builds. Put on one zero, their energies agreed within 0.13 meV per atom in nine of ten, but about one magnetic run in fifty ended in another state."}, "notes": ["A learned potential took the relaxation's first steps, and DFT finished it. No distortion of lower symmetry was looked for, except any that an order of spins or orbitals brings, so the crystal may be unstable against one.", "The values with spin–orbit coupling rest on a further run, with no atom moved and the spins started along c. All the others leave it out.", "The hull is built from a list of measured and predicted phases of these elements, in the same method. Most of those were relaxed by a learned potential and then loosely by DFT, which in a few left the potential's cell as it was.", "In our tests the cohesive energies of 22 transition metals missed by 0.4 eV per atom on average, and a compound carries its elements' errors in proportion.", "The states at the Fermi level are averaged over about 0.1 eV.", "The formation energy is relative to hcp Y (ferromagnetic in r²SCAN, unlike the real metal; the moments lower that metal by about 40 meV per Y atom), bcc Ta and ferromagnetic bcc Fe.", "Our list of phases has no other structure of this formula, so none was compared.", "r²SCAN puts the magnetic metals Cr, Fe and Co too low in energy beside many of their compounds, so one that has been made can seem unstable, most of all where that element is among its competing phases. In our tests, the formation energies of CoSb, Co₂P, Zr₂Co, HfCo₂, FeGe, FeSi and Cr₃Si lay about 0.1 to 0.2 eV per atom above measured ones, but those of Pt's alloys with Cr or Fe (CrPt₃, FePt, FePt₃ and Fe₃Pt) lay about as far below.", "r²SCAN can give a metal moments that are too large, or that the real one lacks, and can choose the wrong order."], "values": {"formation_energy_eV_per_atom": 0.123, "energy_above_hull_meV_per_atom": 196, "cohesive_energy_eV_per_atom": 5.75, "band_gap_eV": 0.0, "states_at_fermi_level_per_eV_per_atom": 0.46, "unenhanced_sommerfeld_coefficient_mJ_per_K2_per_mol_of_atoms": 1.08, "density_g_per_cm3": 10.43, "volume_Å3_per_atom": 17.91, "magnetic_order": "antiferromagnetic", "kind_of_order_is_decided_in_this_method": true, "net_moment_μB_per_formula_unit": 0.0, "formation_energy_with_spin_orbit_eV_per_atom": 0.115, "band_gap_with_spin_orbit_eV": 0.0, "states_at_fermi_level_with_spin_orbit_per_eV_per_atom": 0.48, "dimensions_of_bonding": 3, "is_polar": false, "nearest_neighbours_Å": {"Fe–Fe": 2.25, "Ta–Fe": 2.52, "Y–Fe": 3.19}, "neighbours": {"Y": "8 Fe at 3.19 Å and 8 Ta at 3.28 Å", "Ta": "4 Fe at 2.52 Å, 4 Ta at 2.99 Å and 4 Y at 3.28 Å [distorted cuboctahedron]", "Fe": "1 Fe at 2.25 Å, 4 Ta at 2.52 Å and 4 Y at 3.19 Å"}, "lowest_mixture_of_other_formulas": [{"formula": "Ta7Fe6", "space_group": "R-3m", "share_of_atoms": 0.4, "formation_energy_eV_per_atom": -0.089, "structure_is_from": "the Materials Project"}, {"formula": "Ta6Fe7", "space_group": "R-3m", "share_of_atoms": 0.4, "formation_energy_eV_per_atom": -0.094, "structure_is_from": "the Materials Project"}, {"formula": "Y", "share_of_atoms": 0.2}], "energy_above_that_mixture_meV_per_atom": 196}, "structure": {"cell": {"a": 4.229, "c": 10.011}, "sites": [["Y", "2a", 0, 0, 0], ["Ta", "4d", 0, 0.5, 0.25], ["Fe", "4e", 0, 0, 0.3878]], "relaxed_in": "r²SCAN", "before_relaxation": {"source": "a calculated one from the Alexandria database", "space_group": "I4/mmm", "cell": {"a": 4.24, "c": 9.984}, "sites": [["Y", "2a", 0, 0, 0], ["Ta", "4d", 0, 0.5, 0.25], ["Fe", "4e", 0, 0, 0.386]]}}, "run_times": {"relaxation_and_ground_state": ["The learned potential PET-OMat, first guess at the structure, which DFT may not use (5 atoms): 9 s on 4 vCPUs (AMD EPYC).", "r²SCAN single point, 21 runs: from 6 s (5 atoms, 512 k-points, light settings) to 46 s (10 atoms, 256 k-points, spin-polarised, light settings) on 4 vCPUs (AMD EPYC), summing to 6.3 min.", "r²SCAN single point, 4 runs (10 atoms, 256 k-points, spin-polarised, light settings): 8 to 17 s each on 16 vCPUs (AMD EPYC), summing to 53 s.", "r²SCAN relaxation, 3 runs (5 atoms): from 10 s (512 k-points, 7 steps) to 27 s (512 k-points, 5 steps) on 4 vCPUs (AMD EPYC), summing to 59 s.", "r²SCAN relaxation (5 atoms, 512 k-points, spin-polarised, 5 steps): 14 s on 16 vCPUs (AMD EPYC).", "r²SCAN single point with band energies (5 atoms, 972 k-points, bands at 210 k-points, spin-polarised): 18 s on 16 vCPUs (AMD EPYC).", "r²SCAN single point with density of states (5 atoms, 243 k-points, 1,944-point k-mesh for the density of states, spin-polarised): 24 s on 4 vCPUs (AMD EPYC).", "r²SCAN+SOC single point with density of states (5 atoms, 243 k-points, 1,944-point k-mesh for the density of states): 22 s on 16 vCPUs (AMD EPYC).", "Together these used 60 vCPU-minutes."]}}